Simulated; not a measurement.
{"formula": "Hf4GaAsN2", "space_group": "P-6m2", "property": "orbital make-up of the electronic states", "method": {"name": "r²SCAN, with Löwdin's projections of the states", "program": "our DFT code", "known_error": "In our tests on 61 crystals, our DFT code and VASP agreed within 0.05 eV on a centre and 1 point on a share nine times in ten, but another choice of orbitals often changes a share by 10 to 60% of itself, and typically moves a centre by 0.1 eV, or by 0.3 for an early metal's d and 0.7 for a metal's p."}, "notes": ["Our DFT code projects the states on free atoms' orbitals, made orthogonal by Löwdin's method, and our own script averages over energy, so counts and shares are approximate.", "A shell's centre is the mean energy of the middle 80% of its filled states, over all its element's atoms, and its marks are the means around their 10% and 90% points. Its count includes its share of the bonds, so a formally empty shell has one too.", "What a shell has below the lowest energy that is counted, as in the 2s bands of N, O and F, is left out, so its count can be short.", "Energies are from the Fermi level, and states are counted down to −12 eV, or −17 for Ga 4s and As 4s. A shell may have gaps between its marks, so its centre is a mean and needn't be a level. Weight in a distant band can pull a mark far out, and the centre too.", "Densities of states are of both spins, and are converged to about 5%, except beside narrow peaks and in dips. Those at the Fermi level are averaged over about 0.1 eV, so beside a steep edge they take in its tail.", "The rest of the states lies in shells that aren't named, such as most elements' outer s, or in no orbital, as between the atoms. Most metals' empty p shells aren't projected on, so their neighbours' counts and shares take in part of that weight.", "These states are calculated without spin–orbit coupling, which would split Hf 5d."], "values": {"filled_shells": {"Hf 5d": {"electrons_per_atom": 2.8, "centre_eV": -3.42, "lower_mark_eV": -6.9, "upper_mark_eV": -0.7}, "Ga 4s": {"electrons_per_atom": 1.2, "centre_eV": -6.57, "lower_mark_eV": -8.9, "upper_mark_eV": -4.0}, "Ga 4p": {"electrons_per_atom": 2.2, "centre_eV": -2.75, "lower_mark_eV": -6.9, "upper_mark_eV": -1.2}, "As 4s": {"electrons_per_atom": 1.4, "centre_eV": -11.91, "lower_mark_eV": -13.1, "upper_mark_eV": -8.8}, "As 4p": {"electrons_per_atom": 3.7, "centre_eV": -3.75, "lower_mark_eV": -6.2, "upper_mark_eV": -1.1}, "N 2p": {"electrons_per_atom": 4.0, "centre_eV": -5.86, "lower_mark_eV": -7.2, "upper_mark_eV": -4.5}}, "states_at_the_fermi_level_per_eV_per_atom": 0.33, "mean_states_per_eV_per_atom_in_ranges_from_the_fermi_level": {"−1.5 to 0 eV": 0.35, "−0.3 to 0 eV": 0.28, "0 to 0.3 eV": 0.29, "0 to 1.5 eV": 0.4}, "shares_at_the_fermi_level_percent": {"Hf 5d": 73, "Ga 4p": 12, "N 2p": 5, "As 4p": 3, "Ga 4s": 1, "As 4s": 1, "the rest": 5}, "states_at_the_fermi_level_per_eV_per_atom_of_its_element": {"Hf 5d": 0.48, "Ga 4s": 0.036, "Ga 4p": 0.32, "As 4s": 0.016, "As 4p": 0.084, "N 2p": 0.063}}, "structure": {"cell": {"a": 3.31, "c": 12.933}, "sites": [["Hf", "2g", 0, 0, 0.3553], ["Hf", "2h", "1/3", "2/3", 0.1661], ["Ga", "1a", 0, 0, 0], ["As", "1d", "1/3", "2/3", 0.5], ["N", "2i", "2/3", "1/3", 0.2592]], "relaxed_in": "r²SCAN", "starting_structure": "a calculated one from the Open Quantum Materials Database"}, "ground_state": {"method": "r²SCAN", "program": "our DFT code", "energy_above_hull_meV_per_atom": 112, "magnetic_order": "none"}, "notes_on_the_results": {"notes": ["Within 1.5 eV of the Fermi level the density of states, per eV and atom and averaged over about 0.1 eV, is highest (0.58) at the upper end of that range. Within 1.5 eV of the Fermi level it is lowest (0.21) at −0.35 eV."]}, "run_times": {"this_property": ["Our DFT code, r²SCAN single point with density of states (8 atoms, 432 k-points, 2,645-point k-mesh for the density of states): 65 s on 4 vCPUs (AMD EPYC)."]}}